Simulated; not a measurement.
{"formula": "Fr3V3O8", "space_group": "P-3m1", "property": "relaxed structure and formation energy", "method": {"name": "r²SCAN+U (U = 1 eV on V)", "program": "dft", "known_error": "On oxides and halides with a U in our tests, it missed measured formation enthalpies by 0.03 eV per atom and volumes by 1% on average."}, "notes": ["DFT took every step of the relaxation. No distortion of lower symmetry was looked for, except any that an order of spins or orbitals brings, so the crystal may be unstable against one.", "The values with spin–orbit coupling rest on a further run, with no atom moved and the spins started along c. All the others leave it out.", "The hull is built from a list of measured and predicted phases of these elements, in the same method. Most of those were relaxed by a learned potential and then loosely by DFT, which in a few left the potential's cell as it was.", "The energies of the metals with a U, and of O₂, F₂ and Cl₂, each have a shift that is fitted to measured formation enthalpies.", "A label such as Fr1 counts that element's sites, in the structure's order.", "The formation energy is relative to bcc Fr (a calculated form, as the solid has never been made), V's fitted energy and O₂'s fitted energy.", "Our list of phases has no other structure of this formula, so none was compared.", "Nearly all the compounds of Fr from which the hull is built are copies of like elements' compounds, so a missing competing phase is likelier than usual.", "Francium has no stable isotope, so this crystal is radioactive.", "Its gap is called direct or indirect in the zone of the magnetic cell, which is twice as large as the crystal's primitive cell and folds its bands.", "In our tests on oxides, the gap in r²SCAN with a U missed measured ones by 0.5 eV on average, and was about as often too wide as too narrow.", "r²SCAN+U can choose the wrong magnetic order, or give one to a crystal that really has none."], "caution": "Some of these results are doubtful; see the notes after them.", "values": {"formation_energy_eV_per_atom": -2.359, "energy_above_hull_meV_per_atom": 45, "band_gap_eV": 1.42, "gap_is_direct": false, "least_direct_gap_eV": 1.43, "density_g_per_cm3": 6.25, "volume_Å3_per_atom": 18.01, "magnetic_order": "antiferromagnetic", "kind_of_order_is_decided_in_this_method": true, "net_moment_μB_per_formula_unit": 0.0, "formation_energy_with_spin_orbit_eV_per_atom": -2.36, "band_gap_with_spin_orbit_eV": 1.42, "dimensions_of_bonding": 3, "is_polar": false, "nearest_neighbours_Å": {"V–O": 1.68, "Fr–O": 3.08}, "neighbours": {"Fr1": "12 O (6 at 3.51 and 6 at 3.60 Å)", "Fr2": "10 O (1 at 3.08, 6 at 3.11 and 3 at 3.55 Å) and 3 V at 3.41 Å [3 more O at 3.69 Å]", "V1": "6 O at 2.04 Å [VO₆ octahedron, angles 87 to 93°]", "V2": "4 O (1 at 1.68 and 3 at 1.74 Å) [VO₄ tetrahedron]", "O1": "1 V at 1.68 Å and 7 Fr (1 at 3.08, 3 at 3.51 and 3 at 3.55 Å)", "O2": "2 V at 1.74 and 2.04 Å (164° apart) and 4 Fr (2 at 3.11, 1 at 3.60 and 1 at 3.69 Å)"}, "shortest_distances_of_other_pairs_Å": {"V–V": 3.74, "Fr–Fr": 3.96}, "lowest_mixture_of_other_formulas": [{"formula": "Fr2V4O9", "space_group": "I-42d", "share_of_atoms": 0.536, "formation_energy_eV_per_atom": -2.465, "structure_is_by_analogy": true}, {"formula": "Fr4V2O7", "space_group": "C2/m", "share_of_atoms": 0.464, "formation_energy_eV_per_atom": -2.333, "structure_is_by_analogy": true}], "energy_above_that_mixture_meV_per_atom": 45}, "structure": {"cell": {"a": 5.832, "c": 8.56}, "sites": [["Fr", "1a", 0, 0, 0], ["Fr", "2d", "1/3", "2/3", 0.2444], ["V", "1b", 0, 0, 0.5], ["V", "2d", "1/3", "2/3", 0.6893], ["O", "2d", "1/3", "2/3", 0.885], ["O", "6i", 0.169, 0.831, 0.6299]], "relaxed_in": "r²SCAN+U (U = 1 eV on V)", "before_relaxation": {"source": "a guess, made by putting other elements into another crystal's structure, with its cell estimated from like compounds, by learned potentials and a fit to DFT's volumes", "space_group": "P-3m1", "cell": {"a": 5.873, "c": 8.524}, "sites": [["Fr", "1a", 0, 0, 0], ["Fr", "2d", "1/3", "2/3", 0.2445], ["V", "1b", 0, 0, 0.5], ["V", "2d", "1/3", "2/3", 0.6942], ["O", "2d", "1/3", "2/3", 0.8954], ["O", "6i", 0.1671, 0.8329, 0.6326]]}}, "notes_on_the_results": {"notes": ["Through its 6 O, V1 shares corners with 6 V (V–O–V 164°). Through its 4 O, V2 shares corners with 3 V (V–O–V 164°). That count leaves out Fr.", "The relaxed crystal is itself among the listed phases, one built by analogy with a form of K₃V₃O₈.", "Occupations of the d shells' natural orbitals, out of 1 for each spin, with U = 1 eV on V: V1, majority 0.96 × 2, 0.23 × 2, 0.14 and minority 0.20 × 2, 0.10, 0.08 × 2; V2, majority 0.36, 0.35, 0.34, 0.32, 0.31 and minority 0.36, 0.34 × 2, 0.31, 0.30.", "The electrons with a U may settle in several states, and this is the lowest that a search found in this cell."]}, "run_times": {"relaxation_and_ground_state": ["r²SCAN+U single point, 12 runs: from 12 s (14 atoms, 36 k-points, light settings) to 11 min (14 atoms, 36 k-points, spin-polarised) on 4 vCPUs (Intel Xeon), summing to 29 min.", "r²SCAN+U single point, 5 runs (spin-polarised): from 18 s (28 atoms, 18 k-points, light settings) to 3.7 min (28 atoms, 144 k-points) on 16 vCPUs (Intel Xeon), summing to 5.3 min.", "r²SCAN+U search for the lowest filling of the orbitals, 2 runs (spin-polarised, light settings): 73 s (28 atoms, 9 k-points) and 9.8 min (14 atoms, 18 k-points) on 4 vCPUs (Intel Xeon).", "r²SCAN+U relaxation (14 atoms, 36 k-points, spin-polarised, 6 steps): 38 s on 16 vCPUs (Intel Xeon).", "r²SCAN+U single point with band energies, 3 runs (28 atoms, spin-polarised): from 40 s (16 k-points, bands at 12 k-points) to 2.1 min (144 k-points, bands at 46 k-points) on 16 vCPUs (Intel Xeon), summing to 4.5 min.", "r²SCAN+U+SOC single point with band energies (28 atoms, 16 k-points, bands at 12 k-points): 4.8 min on 16 vCPUs (Intel Xeon).", "Together these used 6.7 vCPU-hours."]}}